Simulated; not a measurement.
{"property": "hyperfine couplings of a paramagnetic defect, as ESR and ENDOR would see them", "host": "3C-SiC", "formula": "SiC", "defect": "Fe on a site of Si", "symbol": "Fe_Si", "charge": -1, "spin_S": "5/2", "method": "Every coupling is calculated by DFT, and not measured, in the plane-wave PAW program VASP 6.6.1 (a patched build), with the tensors as in Szász, Hornos, Marsman and Gali (Phys. Rev. B 88, 075202). Each is under its method's name: the screened hybrid HSE06; DD-PBE0, an unscreened hybrid with a share of 1/ε∞ = 0.153 of exact exchange (with ε∞ from r²SCAN in our DFT code); the meta-GGA r²SCAN; or the GGA PBEsol. With less exact exchange a trapped carrier tends to spread further. The cell has 216 sites, on r²SCAN's lattice from our DFT code, with the Γ point alone, a cutoff of 400 eV and the PAW files C, Fe_pv and Si_GW. The starting structure and the spin came from an earlier search over sites, shapes and spins, in r²SCAN and HSE06 in our DFT code. HSE06 relaxed it at that spin, aiming at forces under 0.05 eV/Å. Each method was then made self-consistent at that one structure and spin, from HSE06's orbitals. The contact term includes VASP's perturbative term for the core's polarisation at C and Fe, which VASP finds with a GGA's potential in every method. It leaves out the frozen core's polarisation at Si. No zero-field splitting is given, since this method can't give one for spins on heavier atoms or on separate anions. The calculation is scalar-relativistic, with no spin–orbit coupling, and so has no g shift and no orbital term. It has no vibrations either. Nuclear spins, moments and abundances are from EasySpin's table, after Stone (IAEA INDC(NDS)-0658 and 0650).", "lab_check": "For transition-metal guests' own nuclei, the method missed its check against 28 measured couplings: HSE06's median error in a coupling's size was 39%, with 8 within 30%. DD-PBE0's was 39%, r²SCAN's 51% and PBEsol's 48%. Even the 16 d³ and d⁵ ions of V to Fe, which have little orbital moment, were all too small in size in HSE06, by 30 to 57%. The 5 d⁷ and d⁸ ions of Co, Ni and Cu, whose orbital term is left out, were all too large, by 15 to 216%. For nuclei other than transition-metal guests' own, the method passed its check against 73 measured couplings of 45 centres: HSE06's median error in a coupling's size was 7%, with 65 within 30%. DD-PBE0's was 7%, r²SCAN's 10% and PBEsol's 19%. HSE06's median error in 16 measured quadrupole couplings' sizes was 8%, and 58 of 71 centres had the point group of their source's model. Signs weren't checked, and many of the measured values were read from abstracts or from others' tables. Another 8 measured centres have no finished calculation.", "known_error": "In tests in HSE06 on a few centres, the largest coupling of the atom with the most spin changed by up to 7% in a cell twice as large (5 centres, in SiC, AlN, Si₃N₄ and HfO₂), by up to 3% with a higher cutoff and finer grids (9 centres), and by under 1% when relaxed further (10). In the first two of those tests, weaker couplings changed by up to 11% and 6%. All of those were at the Γ point. For five more centres in smaller cells of InGaZnO₄, In₂O₃ and ZnO, three of them at a mean-value point, the higher cutoff and finer grids changed none by over 4%. In narrower gaps the spin reaches further, and the errors are larger: for Se⁺ in Si, in PBEsol, 512 sites on a mesh changed the nearest Si's coupling by about 20%, and a weaker one by over a factor of two. Each PAW file was tested on a few small radicals or free ions, against all-electron X2C in PySCF in the same functional, with the coupling's operator by our own code. Each isotope below has VASP's error in a for the worst test with s-like spin, and for the worst with pure p or d spin, whose a comes from polarisation alone, where there was such a test. Those errors are percentages of the all-electron HSE06 value, and a positive one lies on the side away from zero. With p or d spin, much of r²SCAN's and PBEsol's difference from HSE06 in a is this error in the core's treatment, so b and the atoms' spins compare the functionals more fairly. The field gradients weren't tested in that way. Quadrupole couplings of B, Zn, Ga, Ge and In may be somewhat off. Searching 47 defects again, with three times the random moves, found a state that was over 0.1 eV lower at 5 of their 154 stable charges (3%), all in oxides.", "definitions": "Couplings are for H = S·A·I, with the state's whole spin S, and include the sign of the isotope's magnetic moment. The isotropic part a is the contact term. The axial part b is half of the dipolar principal value of largest size, so an axial tensor has a + 2b along its axis and a − b across it. At g = 2, 28.0 MHz splits a line by 1 mT. Vzz is the electric field gradient's principal value of largest size, and η is |Vxx − Vyy|/|Vzz|. In the methods other than HSE06, b and Vzz are from the principal values whose axes lie nearest to HSE06's. An atom's spin is the net spin, in electrons, of all the space that is nearer to it than to any other atom, so a vacancy's is shared among its neighbours. The parts by angular momentum are those within its PAW sphere, which misses much of a diffuse orbital and can take in some of a neighbour's. Places are in Å from the defect's middle. They and the axes are in the Cartesian frame of the primitive cell below. A small v is a vacancy.", "notes": ["Spin lies in the d shell of Fe. Except in high-spin d⁵ and octahedral d³, the missing orbital term can change its couplings by up to a factor of three, or even their sign.", "No mesh was run in this host to show the one k-point's error. In most centres in 4H-SiC a mesh moves some shell's coupling by over a tenth in PBEsol, so some here are probably as rough."], "structure_in_HSE06": {"in_words": "One Fe lies on a 4-fold site of Si, with 4 C at 2.00 to 2.01 Å.", "atoms_as_element_x_y_z_spin": ["Fe 0.00 0.00 0.00 3.95", "C 1.16 -1.16 -1.16 0.14", "C 1.16 1.16 1.16 0.14", "C -1.16 1.16 -1.16 0.14", "C -1.16 -1.16 1.16 0.14"]}, "spin_on_all_atoms_by_element": {"HSE06": {"C": 0.79, "Fe": 3.95, "Si": 0.26}, "DD-PBE0": {"C": 0.89, "Fe": 3.81, "Si": 0.31}, "r²SCAN": {"C": 0.94, "Fe": 3.74}, "PBEsol": {"C": 1.08, "Fe": 3.4, "Si": 0.52}}, "isotopes": {"⁵⁷Fe": {"I": "1/2", "γ/2π_MHz/T": 1.379, "natural_abundance_percent": 2.119, "tests_on_radicals": {"with pure d spin": {"all_electron_a_in_HSE06_MHz": -40.0, "VASP's_error_percent": {"HSE06": -3, "r²SCAN": 23, "PBEsol": 2}}}}, "¹³C": {"I": "1/2", "γ/2π_MHz/T": 10.708, "natural_abundance_percent": 1.07, "tests_on_radicals": {"with s-like spin": {"all_electron_a_in_HSE06_MHz": 288, "VASP's_error_percent": {"HSE06": 1, "r²SCAN": 9, "PBEsol": 5}}, "with pure p spin": {"all_electron_a_in_HSE06_MHz": 83.2, "VASP's_error_percent": {"HSE06": 5, "r²SCAN": 40, "PBEsol": 19}}, "VASP's_error_in_b_in_HSE06_percent": 3}}, "²⁹Si": {"I": "1/2", "γ/2π_MHz/T": -8.465, "natural_abundance_percent": 4.6832, "tests_on_radicals": {"with s-like spin": {"all_electron_a_in_HSE06_MHz": -416, "VASP's_error_percent": {"HSE06": 1, "r²SCAN": -5, "PBEsol": 2}}, "with pure p spin": {"all_electron_a_in_HSE06_MHz": -145, "VASP's_error_percent": {"HSE06": 3, "r²SCAN": -15, "PBEsol": 8}}, "VASP's_error_in_b_in_HSE06_percent": -1}}}, "about_the_shells": "No symmetry was imposed on the runs. The approximate point group has those of the crystal's operations that keep the nearby atoms within 0.07 Å (0.2 Å in a flexible network, if its bonds match), and the main spins and their couplings within 15%, in HSE06 or on a mesh if one was run. Spins and tensors are averaged over it, since the supercell and its k-point often have less symmetry than the defect. Where they split like nuclei by more than that, the group found is too low. A shell is the nuclei of one element that lie about as far from the defect's middle and whose principal values match within about 5% of the largest, by symmetry or by chance. Its values are their mean, and its place, neighbours and axis are those of one of them. Only the defect's own atoms, those with the most spin and the most strongly coupled are given, and none that lies nearly as close to the defect's image in the next cell. The values are for one frozen structure, whose spin can be gathered on fewer atoms than ESR finds. A real centre that hops or tunnels between like distortions shows their average, and one on another of the host's sites may differ.", "approximate_point_group": "Td", "shells": [{"nucleus": "⁵⁷Fe", "count": 1, "role": "the defect's own and the one with the most spin in HSE06", "place_Å": "0.00 0.00 0.00", "neighbours": "4 C at 2.00 to 2.01 Å", "spin_on_each_atom": {"HSE06": 3.949, "DD-PBE0": 3.807, "r²SCAN": 3.741, "PBEsol": 3.403}, "spin_in_its_sphere_in_HSE06": {"s": 0.022, "p": 0.139, "d": 3.643}, "isotropic_a_MHz": {"DD-PBE0": -9.61, "r²SCAN": -6.09}, "core's_part_of_a_in_HSE06_MHz": -25.0, "axial_b_MHz": {"HSE06": 0.0, "DD-PBE0": 0.0, "r²SCAN": 0.0, "PBEsol": 0.0}}, {"nucleus": "¹³C", "count": 4, "place_Å": "1.16 -1.16 -1.16", "from_the_nearest_atom_with_the_most_spin_Å": 2.0, "neighbours": "3 Si at 1.85 Å and 1 Fe at 2.00 Å", "spin_on_each_atom": {"HSE06": 0.143, "DD-PBE0": 0.159, "r²SCAN": 0.166, "PBEsol": 0.178}, "spin_in_its_sphere_in_HSE06": {"s": 0.004, "p": 0.061}, "isotropic_a_MHz": {"DD-PBE0": 2.7, "r²SCAN": 4.93}, "core's_part_of_a_in_HSE06_MHz": -2.67, "axial_b_MHz": {"HSE06": 2.79, "DD-PBE0": 2.9, "r²SCAN": 3.03, "PBEsol": 2.79}, "principal_values_in_HSE06_MHz": [8.95, 0.59, 0.59], "axis_of_b_in_HSE06": "-0.58 0.58 0.58"}, {"nucleus": "²⁹Si", "count": 12, "place_Å": "-0.01 -2.18 2.18", "from_the_nearest_atom_with_the_most_spin_Å": 3.08, "neighbours": "4 C at 1.85 to 1.89 Å", "spin_on_each_atom": {"HSE06": 0.02, "DD-PBE0": 0.023, "r²SCAN": 0.023, "PBEsol": 0.03}, "spin_in_its_sphere_in_HSE06": {"s": 0.002, "p": 0.004, "d": 0.006}, "isotropic_a_MHz": {"DD-PBE0": -4.39, "r²SCAN": -4.5}, "axial_b_MHz": {"HSE06": -0.58, "DD-PBE0": -0.58, "r²SCAN": -0.57, "PBEsol": -0.59}, "principal_values_in_HSE06_MHz": [-5.16, -3.57, -3.3], "axis_of_b_in_HSE06": "-0.36 0.66 -0.66"}, {"nucleus": "¹³C", "count": 12, "place_Å": "-3.28 -3.28 1.09", "from_the_nearest_atom_with_the_most_spin_Å": 4.77, "neighbours": "4 Si at 1.87 to 1.89 Å", "spin_on_each_atom": {"HSE06": 0.013, "DD-PBE0": 0.015, "r²SCAN": 0.017, "PBEsol": 0.019}, "spin_in_its_sphere_in_HSE06": {"s": 0.002, "p": 0.007}, "isotropic_a_MHz": {"DD-PBE0": 2.28, "r²SCAN": 2.73}, "core's_part_of_a_in_HSE06_MHz": -0.26, "axial_b_MHz": {"HSE06": 0.42, "DD-PBE0": 0.45, "r²SCAN": 0.47, "PBEsol": 0.49}, "principal_values_in_HSE06_MHz": [2.88, 1.64, 1.61], "axis_of_b_in_HSE06": "0.68 0.68 -0.28"}, {"nucleus": "¹³C", "count": 12, "place_Å": "-3.27 -1.09 -1.09", "from_the_nearest_atom_with_the_most_spin_Å": 3.61, "neighbours": "4 Si at 1.88 to 1.89 Å", "spin_on_each_atom": {"HSE06": 0.002, "DD-PBE0": 0.003, "r²SCAN": 0.003, "PBEsol": 0.005}, "spin_in_its_sphere_in_HSE06": {"p": 0.001}, "isotropic_a_MHz": {"DD-PBE0": -0.2, "r²SCAN": -0.13, "PBEsol": 0.06}, "core's_part_of_a_in_HSE06_MHz": -0.06, "axial_b_MHz": {"HSE06": 0.33, "PBEsol": 0.3}, "principal_values_in_HSE06_MHz": [-0.61, -0.52, 0.41], "axis_of_b_in_HSE06": "0.92 0.28 0.28"}, {"nucleus": "²⁹Si", "count": 6, "place_Å": "-4.35 0.00 0.00", "from_the_nearest_atom_with_the_most_spin_Å": 4.35, "neighbours": "4 C at 1.88 to 1.89 Å", "spin_on_each_atom": {"HSE06": 0.0, "DD-PBE0": 0.0, "r²SCAN": 0.0, "PBEsol": 0.002}, "axial_b_MHz": {"HSE06": -0.18, "DD-PBE0": -0.18, "PBEsol": -0.15}, "principal_values_in_HSE06_MHz": [-0.53, 0.02, 0.01], "axis_of_b_in_HSE06": "1.00 0.00 0.00"}], "agreement_between_methods": {"about": "Each is against HSE06. The overlap is 1 − Σ|s − s′|/Σ(|s| + |s′|) over all atoms, and is 1 where their spins are the same. The counts and the mean are over the shells above that have a principal value of 5 MHz or more in HSE06, and the mean is of the changes' sizes, in the principal value whose axis lies nearest to that of HSE06's largest.", "DD-PBE0": {"overlap_of_the_atoms'_spins": 0.97, "shells_with_the_same_sign_of_a": "3 of 3", "same_strongest_shell": true, "mean_change_in_the_largest_principal_value_percent": 8}, "r²SCAN": {"overlap_of_the_atoms'_spins": 0.96, "shells_with_the_same_sign_of_a": "3 of 3", "same_strongest_shell": false, "mean_change_in_the_largest_principal_value_percent": 25}, "PBEsol": {"overlap_of_the_atoms'_spins": 0.89, "shells_with_the_same_sign_of_a": "3 of 3", "same_strongest_shell": true, "mean_change_in_the_largest_principal_value_percent": 30}}, "host_crystal": {"space_group": "F-43m", "primitive_cell_Å": ["2.1783 -2.1783 0.0000", "-2.1783 0.0000 -2.1783", "2.1783 2.1783 0.0000"], "supercell_matrix": [[-3, 0, 3], [-3, 0, -3], [-3, -6, -3]], "nearest_image_Å": 13.1}, "run_times": ["a rough start in PBEsol or PBEsol+U, an HSE06 relaxation, and the couplings in HSE06 and then in the three other methods, in VASP (216 atoms): 4,418 s on 16 vCPUs (AMD EPYC)."]}